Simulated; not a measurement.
{"formula": "SrAu2P4", "space_group": "Fddd", "property": "infrared spectrum", "method": {"name": "r²SCAN, from the harmonic vibrations at Γ and the Born charges", "program": "dft", "known_error": "In our tests of r²SCAN on 200 measured infrared and Raman lines of 41 crystals, half of the frequencies were within 1.6% and nine in ten within 7%, soft ones worst, but no intensity was compared with a measurement."}, "notes": ["By symmetry, the optical modes are 4Ag + 5B1g + 6B2g + 6B3g, seen in Raman spectra alone; 4B1u + 5B2u + 5B3u, seen in infrared spectra alone; and 4Au, seen in neither.", "Only a few kinds of bond are examined in naming a mode's motion, so it may also stretch others.", "The lines are at their harmonic, transverse frequencies. Stability away from Γ wasn't calculated. Intensities are areas, averaged over directions and for a mole of the formula as it's written. A relative one has the largest as 100, and is null where symmetry forbids the line. Brackets give the direction of the field that is absorbed. Only the main shares of the kinetic energy are given.", "The values leave out spin–orbit coupling."], "caution": "Some of these results are doubtful; see the notes after them.", "structure": {"origin_choice": 2, "cell": {"a": 6.182, "b": 9.184, "c": 21.999}, "sites": [["Sr", "8a", 0.125, 0.125, 0.125], ["Au", "16g", 0.125, 0.125, 0.2949], ["P", "32h", 0.0551, 0.014, 0.5476]], "relaxed_in": "r²SCAN", "starting_structure": "a calculated one, made by putting other elements into a structure from the Materials Project or the Crystallography Open Database and relaxing it with the learned potential PET-OMat"}, "values": {"infrared_active_lines": 14, "strongest_line_cm-1": null}, "ground_state": {"method": "r²SCAN", "program": "dft", "energy_above_hull_meV_per_atom": 22, "magnetic_order": "none"}, "notes_on_the_results": {"notes": ["In r²SCAN the gap is only 0.16 eV, under the 0.3 eV that we ask of an infrared spectrum. So the spectrum's numbers are only as calculated, and none but the number of lines counts as a value.", "The second strongest line, at 82 cm⁻¹, is 92% as strong as the strongest, so a small error could make them change places.", "The Born charges, as means over directions and each element's atoms, are 3.17 for Sr, −0.22 for Au and −0.68 for P. A line's dipole needn't follow from the mean Born charges, since their principal values run from −1.04 to 1.08 for Au and from −1.35 to −0.27 for P.", "The remaining notes are on the crystal's structure and ground state.", "In r²SCAN, a gap as narrow as this crystal's is often half the real one, or less."]}, "run_times": {"this_property": ["r²SCAN DFPT Γ-point phonons, permittivity and Born charges with their ground state (14 atoms, 135 k-points, further k-points of its own for the field's response): 16 min on 4 vCPUs (Intel Xeon Platinum 8175M)."]}}